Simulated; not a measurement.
{"formula": "La8AuAl2", "space_group": "C2/m", "property": "relaxed structure and formation energy", "method": {"name": "r²SCAN", "program": "dft", "known_error": "On alloys and other crystals with few anions or none in our tests, it missed measured formation enthalpies by 0.05 eV per atom and volumes by 1.5% on average. Its competing phases and elements may have used any of our builds. Put on one zero, their energies agreed within 0.13 meV per atom in nine of ten, but about one magnetic run in fifty ended in another state."}, "notes": ["The values with spin–orbit coupling rest on a further run, with no atom moved. All the others leave it out.", "The hull is built from a list of measured and predicted phases of these elements, in the same method. Most of those were relaxed by a learned potential and then loosely by DFT, which in a few left the potential's cell as it was.", "In our tests the cohesive energies of 22 transition metals missed by 0.4 eV per atom on average, and a compound carries its elements' errors in proportion.", "The states at the Fermi level are averaged over about 0.1 eV.", "A label such as La1 counts that element's sites, in the structure's order.", "The formation energy is relative to double hcp La, fcc Au and fcc Al.", "Our list of phases has no other structure of this formula, so none was compared."], "values": {"formation_energy_eV_per_atom": -0.327, "energy_above_hull_meV_per_atom": 34, "cohesive_energy_eV_per_atom": 4.15, "band_gap_eV": 0.0, "states_at_fermi_level_per_eV_per_atom": 0.83, "unenhanced_sommerfeld_coefficient_mJ_per_K2_per_mol_of_atoms": 1.96, "density_g_per_cm3": 6.49, "volume_Å3_per_atom": 31.71, "magnetic_order": "none", "formation_energy_with_spin_orbit_eV_per_atom": -0.332, "band_gap_with_spin_orbit_eV": 0.0, "states_at_fermi_level_with_spin_orbit_per_eV_per_atom": 0.84, "dimensions_of_bonding": 3, "is_polar": false, "nearest_neighbours_Å": {"La–Au": 3.14, "La–Al": 3.24}, "neighbours": {"La1": "1 Au at 3.22 Å, 10 La at 3.41 to 4.06 Å and 2 Al at 3.43 Å", "La2": "1 Au at 3.16 Å, 3 Al (2 at 3.24 and 1 at 3.35 Å) and 7 La at 3.33 to 3.95 Å", "La3": "4 Al (1 at 3.29, 2 at 3.40 and 1 at 3.76 Å) and 6 La at 3.33 to 3.91 Å", "La4": "2 Au at 3.14 Å, 8 La at 3.27 to 4.06 Å and 1 Al at 3.34 Å", "Au": "8 La (4 at 3.14, 2 at 3.16 and 2 at 3.22 Å) [cube]", "Al": "10 La at 3.24 to 3.76 Å"}, "lowest_mixture_of_other_formulas": [{"formula": "La3Al", "space_group": "P6_3/mmc", "share_of_atoms": 0.727, "formation_energy_eV_per_atom": -0.259, "structure_is_from": "the Materials Project"}, {"formula": "La2Au", "space_group": "Pnma", "share_of_atoms": 0.273, "formation_energy_eV_per_atom": -0.632, "structure_is_from": "the Materials Project"}], "energy_above_that_mixture_meV_per_atom": 34}, "structure": {"cell": {"a": 19.371, "b": 5.355, "c": 6.956, "beta": 104.82}, "sites": [["La", "4i", 0.0944, 0, 0.4532], ["La", "4i", 0.1587, 0, 0.9581], ["La", "4i", 0.289, 0, 0.7262], ["La", "4i", 0.4851, 0, 0.2207], ["Au", "2a", 0, 0, 0], ["Al", "4i", 0.3196, 0, 0.282]], "relaxed_in": "r²SCAN", "before_relaxation": {"source": "a calculated one from the Alexandria database", "space_group": "C2/m", "cell": {"a": 19.298, "b": 5.308, "c": 7.027, "beta": 104.84}, "sites": [["La", "4i", 0.0944, 0, 0.4588], ["La", "4i", 0.1593, 0, 0.9633], ["La", "4i", 0.2913, 0, 0.7117], ["La", "4i", 0.4836, 0, 0.2247], ["Au", "2a", 0, 0, 0], ["Al", "4i", 0.3185, 0, 0.2761]]}}, "notes_on_the_results": {"notes": ["DFT reaches this structure both by itself and after a learned potential has taken the relaxation's first steps. No distortion of lower symmetry was looked for, except any that an order of spins or orbitals brings, so the crystal may be unstable against one.", "No lower state came from starting with parallel or opposed spins."]}, "run_times": {"relaxation_and_ground_state": ["The learned potential PET-MAD, first guess at the structure, which DFT may not use (11 atoms): 17 s on 4 vCPUs (AMD EPYC).", "r²SCAN single point, 3 runs (11 atoms): from 23 s (120 k-points, light settings) to 68 s (36 k-points, spin-polarised) on 4 vCPUs (AMD EPYC), summing to 2.1 min.", "r²SCAN single point, 22 runs (11 atoms): from 11 s (280 k-points) to 28 s (120 k-points, spin-polarised, light settings) on 16 vCPUs (AMD EPYC), summing to 7.6 min.", "r²SCAN relaxation, 3 runs (11 atoms): from 14 s (48 k-points, 5 steps) to 36 s (144 k-points, 10 steps) on 16 vCPUs (AMD EPYC), summing to 66 s.", "r²SCAN single point with band energies (11 atoms, 144 k-points, bands at 225 k-points): 24 s on 16 vCPUs (AMD EPYC).", "r²SCAN single point with density of states (11 atoms, 64 k-points, 512-point k-mesh for the density of states): 16 s on 16 vCPUs (AMD EPYC).", "r²SCAN+SOC single point with density of states (11 atoms, 64 k-points, 512-point k-mesh for the density of states): 85 s on 16 vCPUs (AMD EPYC).", "Together these used 3.0 vCPU-hours."]}}